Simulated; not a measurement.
{"film": "Rh", "face": "Rh(100)", "precursor": "Rh(C2H4)2Cp", "co_reactants": ["O2"], "abbreviations": {"CpH": "cyclopentadiene, C5H6", "Cp": "cyclopentadienyl, C5H5"}, "about": "A calculated cycle of thermal atomic layer deposition (ALD), in growth on one face of the film itself, so it says nothing of nucleation on another material. Its values are calculated, and use a measurement only where they say so. The precursor and the process may never have been tried, and volatility wasn't calculated. * marks an adsorbed species, (g) a gas and (s) a solid. Formulas show which atoms are joined, and no multiple bonds.", "caveat": "In rev-vdW-DF2's tests of this slab with Cl, CO and an adatom, a finer k-mesh than the energies' moved an energy of adsorption by up to 0.01 eV (0.6%), a wider cell (where the site was the same) by 0.007 eV (0.4%), and more held layers by 0.02 eV (1.1%), where the percentages are of those energies' mean size.", "series": ["Thermal ALD on Rh(100) with O2, in which the metal's precursor changes", "Thermal ALD on Rh(100) from Rh(C2H4)2Cp, in which the co-reactant changes", "Thermal ALD from Rh(C2H4)2Cp and O2, in which the film or its face changes"], "conditions": "Rh(C2H4)2Cp at 10 Pa for 2 s, then O2 at 100 Pa for 10 s, each followed by 5 s in vacuum.", "method": {"slab": "The slab was cut from the crystal at rev-vdW-DF2's lattice (a = 3.811 Å), and is 7.6 Å thick, with its lowest 60% of atoms held. In rev-vdW-DF2 its surface energy is 14% above that of the lowest face that was tried, (111).", "dft": "Plane-wave PAW DFT in our DFT code. Each adsorbed fragment and each step was calculated alone on a slab about 11 to 14 Å wide. Learned potentials proposed poses and paths, and rev-vdW-DF2 gave the structures and the adsorbates' harmonic vibrations. r²SCAN+rVV10, optB88-vdW and RPBE are single points on those. optB88-vdW is close kin to rev-vdW-DF2, so their agreement shows little. RPBE has no dispersion, and can leave a molecule unbound on those structures, which acts as a false barrier to its landing, so its kinetics means little for bulky precursors.", "network": "The steps were listed by rule: the loss of each ligand, the scissions of small fragments, chosen transfers of H and of ligands, and the ways to volatile products. A step outside that list may be faster. A metal complex or silane that any of our cycles doses is taken only in the pose in which it lands, even where a step makes it on the face. Some have a form that is lower by 0.2 to about 2 eV, so such a step can be far too slow. A larger ligand breaks down only by the one or two routes that a rough search with the learned potential PET-MAD found easiest, and takes H in one order. That choice matters: for one Ru precursor, adding other cycles' carbon fragments cut the growth 7 to 600 times, and the precursor's own deposition thousands of times.", "rates": "Harmonic transition-state theory, on the adsorbates' own modes less a saddle's lowest, with those under 50 cm⁻¹ raised to that, and ideal gases with their full entropy. There's no tunnelling, and equivalent paths count once. Diffusion and a molecule's landing in its adsorbed state are assumed to have no barrier. An atom joins or leaves a solid, with no barrier, as a bare adatom. On a flat face a lone one usually lies well above the solid, so the last ligand may leave more easily at a real step or island. A metal atom can also do so with one of the face's O, as at a kink, and in a further run with one halogen. Either can give etching, which may or may not be real. Where DFT's layers of a compound film's own elements, or of Al or Zn, gather into islands, atoms also pass straight between those and the solids, which can speed etching as well as growth, though a step's values are a lone adatom's. Other atoms first have to leave theirs.", "simulation": "Our own mean-field rate equations, with 15 sites a nm² and nothing fitted to measurements, ran from the clean face for up to 100 cycles. Residues can go on building up for thousands, so even a growth that isn't marked as still changing may later fall, or stop. By-products never return, one with a metal, Si or B but no C or H leaves no faster than its vapour pressure in that functional allows (where it isn't also a reactant, and the calculated solids and 100 Pa of O2 can make it up; RPBE's is often many powers of ten above the others', and can give false etching), and the face keeps its structure. In a cycle, residues stay on top and block the face, and a solid that their chemical potentials favour is only noted. The precursor was also run by itself, on the steps that all its cycles on this face share, and once more with its metal's carbides, nitrides, oxides and phosphides free to grow and one atomic layer of the film within reach. Any carbon of its own can also become graphite, with no barrier, in a third such run, and in no other. In those three its own O, and its N except on a nitride, are crowded as its other fragments are. No other solid has a surface of its own, so the model can miss the growth of an oxide that ends a real window. The cycles ended sooner only where they repeated exactly, or were very slow to integrate. Any others are marked as still changing if their deposit varied by over 5% plus 0.005 atoms a nm² in the last 30, unless they swing. A swing's mean can depend on the time steps. Bare foreign adatoms that are under 1e-20 a site name no solid, unless the face also holds islands of them, or bare carbon chains.", "crowding": "A fragment's binding weakens as in DFT's layers of it, or of one with the same two or more atoms other than H, and steeply beyond the densest, which a small cell can make too sharp for a large ligand. Any other, and NH3, is raised by the layer's spreading pressure times its van der Waals footprint, and if it's volatile by at most its binding. Any attraction in DFT's layers is left out, unless single atoms gather into islands. A gas with a calculated vapour pressure counts as volatile above 1e-4 Pa, a sharp switch that can itself start or stop the growth. Only this cycle's own layers lend their curves, so another cycle on this face may crowd the same fragment differently. A molecule that may lie on top of the layer takes almost no room, so one that evaporates slowly can pile up past a layer. A metal complex's saddle is raised as its reactants are, and any other by the mean of its two sides. There are no hydrogen bonds between unlike species, so NH3 and H2O are hindered too much. In 5678 of our rev-vdW-DF2 calculations of a fragment or a saddle in a layer of another, made after this rule was chosen, the mean rise was 0.52 eV, and 0.80 eV by this rule, whose mean error was 0.50 eV (77% of the rises' mean size). 40% of those layers were of O, CO, Cl or F, and 75% on pure metals. A full layer can jam, since a step's products need their whole size in it, which can give a false lack of growth. Growth can be very sensitive to those sizes: making one residue 7% smaller cut one cycle's a hundredfold, and giving fragments that differ only in H their own sizes, in place of one, moved some onsets by over 200 K, in several functionals alike. The model also assumes that H crowds only H, that bare metal atoms crowd only each other, that a co-reactant's own O, N, halogen, Si, B, Al or Zn species crowd only each other (but for O beside a halide or oxide precursor), and that all the rest crowd each other. In DFT's layers those groups do crowd each other. The assumption stands in for a real layer's defects and for reactions on top of it, so the groups' amounts can add up to more than a real face holds. One further run has a single group. Where a layer was calculated in two cells, and its lone fragment binds more strongly in the wider one than in the narrower, that gain is left out, as is any smaller repulsion."}, "checks_against_measurements": ["This model missed our pass mark against published processes (70% of each outcome right, and temperatures within 50 K, better than guessing their median and 75% in order). So did an earlier version, whose cases guided its changes. It ran at its own doses, on flat faces, and is fitted to no case, but wasn't built blind to any. Growth counted, self-limited or not, at any temperature that the paper tried, unless one foreign solid stayed favoured. The figures are rev-vdW-DF2's. Its new cases are too few for a pass. Of 6 processes that grew the metal, it grew it in 3, but all of those are just old cases with one more dose. In 6 that grew an oxide or a nitride, it grew no metal, but nothing else either. For 7 precursors, its temperatures of decomposition were a mean 219 K from the published ones (42% of the absolute temperature; +162 K with its sign), or 120 K (23%; +40 K) if their carbon can become graphite, against 85 K for guessing their median. Many of the published ones are only upper bounds, and one is disputed. On the old cases, which are no test of the changes, it grew the metal in 19 of the 24 that did (RPBE in 4, and rev-vdW-DF2 in 2 if every adsorbate crowds every other), and wrongly in 3 of the 11 that didn't. It was off by 78 K (16%; +58 K) in 18 lowest reported temperatures of growth, against 47 K for guessing, and by 267 K (50%; +255 K) in 8 of decomposition, or 126 K (24%; +37 K) with graphite, against 86 K. Temperatures outside 50 to 650 °C count as those ends, and without graphite 9 of the 15 precursors didn't decompose below 650 °C. Most of the processes that grew the metal burn the ligands of Ru, Rh or Ir, and none confirms the model's growth from a chloride, or of a silicide or an aluminide.", "The model also missed our pass mark on published processes for Co, Cu, Ni, Pt, W and four nitrides, with no silicide or aluminide among them. They were listed beforehand, but the model was then changed after runs on closely related cycles, and a few weren't calculated. In rev-vdW-DF2 it grew the metal in 13 of 15 that did (7 if every adsorbate crowds every other, and 4 in RPBE), though two of those were only a Cu precursor's own decomposition. The count stayed at 13 until more of nitrogen's steps were added, which made it 14, but that came after these results had been seen, so the gain is no test. It grew the metal in just 2 of 12 more that had been set aside as poorer tests. It grew a conducting nitride in 2 of 10 that did, and only from 450 °C. Of 28 that gave an oxide, another nitride or nothing, it wrongly grew the conductor in 11 (4 with that crowding), and nothing in 14. With O₂ or O₃ as the only co-reactant, all 12 processes of Co, Cu, Ni and W really gave oxides, but it gave the metal in 7. It was off by a mean 122 K (23% of the absolute temperature; +89 K with its sign) in 11 lowest reported temperatures of growth, most of all on the nitrides, against 79 K for guessing their median. In 11 temperatures of decomposition, many only bounds and none on Cu or Ni, it was off by 264 K (51%; +264 K), or 135 K (26%; +84 K) with graphite, against 66 K. Those figures count as 650 °C the 2 that didn't grow below that, and the 7 that didn't decompose (1 with graphite).", "Against the tabulated enthalpies of 26 whole reactions of 12 precursors (halides, carbonyls and RuO₄), for each molecule of precursor, the mean absolute error was 1.57 eV (47% of the mean size) in rev-vdW-DF2, 1.59 (47%) in r²SCAN+rVV10, 1.94 (57%) in optB88-vdW and 1.76 (52%) in RPBE. Every one was too far uphill in every method, so the methods' spread doesn't show this error. VASP repeated three of them in all but RPBE, and was a further 0.05 to 0.36 eV uphill (2% to 13% of the error). In rev-vdW-DF2, 93 differences between them of over 0.3 eV (5.1 on average) were 15% off, and 95% had the right sign. So rev-vdW-DF2 missed our pass mark (0.5 eV and 15%). For 3 that burn two precursors' ligands, the mean absolute error was 5.53 eV (8.9% of the mean size) in rev-vdW-DF2, 4.46 (7.1%) in r²SCAN+rVV10, 5.67 (9.1%) in optB88-vdW and 4.88 (7.8%) in RPBE. So rev-vdW-DF2 missed our pass mark (the same).", "Against 15 barriers of small molecules on Ru, Rh, Ir and NiAl, derived from measurements (three are those of functionals that match molecular beams, one of them RPBE), the mean absolute error was 0.41 eV (46% of the mean size) in rev-vdW-DF2, 0.50 (55%) in r²SCAN+rVV10, 0.35 (39%) in optB88-vdW and 0.16 (18%) in RPBE. On average rev-vdW-DF2 put the 7 from the gas 0.56 eV (77%) too low, the 5 splittings on the surface 0.29 eV (31%) too low and the 3 recombinations 0.28 eV (22%) too high. In rev-vdW-DF2, 29 differences between them of over 0.2 eV (0.87 on average) were 58% off, and 86% had the right sign. So rev-vdW-DF2 missed our pass mark (0.2 eV and 25%, with differences under 50% off and 85% right in sign). RPBE met it. Trends between faces are barely tested. No measured case had a halogen, a precursor or a large ligand, or was on Mo or a silicide.", "Against 9 binding energies of H, O and small molecules on Ru, Rh and Ir, derived from measurements, the mean absolute error was 0.33 eV (29% of the mean size) in rev-vdW-DF2, 0.49 (43%) in r²SCAN+rVV10, 0.33 (29%) in optB88-vdW and 0.29 (25%) in RPBE. In rev-vdW-DF2, all of them were too strong. RPBE's error is mostly that of NH₃ and two alkanes, which it binds too weakly or not at all. In rev-vdW-DF2, 7 differences between them of over 0.2 eV (0.61 on average) were 25% off, and 100% had the right sign. So rev-vdW-DF2 missed our pass mark (0.2 eV and 25%, with differences under 50% off and 85% right in sign). Trends between faces are barely tested. No measured case had a halogen, a precursor or a large ligand, or was on Mo or a compound."], "this_network": {"fragments": 98, "steps": {"with a saddle": 167, "with no saddle on their lowest proposed path": 1, "with an estimated top": 2}, "layers": 13}, "how_steps_are_given": "Each functional's list is the reaction energy and the barrier (electronic, in eV), and log10 of the rate constant per second at 200, 300 and 400 °C. All are for the bare face, and count from reactants that lie apart, so crowding changes them. A rate is the constant times each reactant's coverage, and a landing's is for one site at its dose's pressure. The bonds and the prefactor are rev-vdW-DF2's, and the prefactor goes with the electronic barrier at 300 °C. The lists of fastest steps rank only scissions, chosen transfers and desorption, and not additions or most other reverse steps, which may be faster.", "cycle": {"simulation": "rev-vdW-DF2's at 275 °C", "outcome": "self-limited growth", "its last cycle's balance for each Rh atom, to two figures, without traces but with side reactions, which an endless supply of gas can make huge": "Rh(C2H4)2Cp(g) + 11 O2(g) → Rh(s) + 0.31 C2H4(g) + 8.2 CO2(g) + 0.19 H2(g) + 5.6 H2O(g)", "route": "One closed route along that cycle's net flows, for one unit of Rh. Others run beside it, so its net reaction needn't be the balance.", "net": {"reaction": "Rh(C2H4)2Cp(g) + 49/4 O2(g) → Rh(s) + 9 CO2(g) + 13/2 H2O(g)", "electronic energy, and free energy at 200, 300 and 400 °C with each gas at 1 bar, in eV": {"rev-vdW-DF2": [-51.97, -52.8, -53.05, -53.3], "r²SCAN+rVV10": [-51.45, -52.29, -52.54, -52.79], "optB88-vdW": [-51.94, -52.78, -53.03, -53.28], "RPBE": [-51.02, -51.86, -52.11, -52.36]}, "agreement": "The functionals agree on the sign at 300 °C, where they differ by up to 0.94 eV, or 2% of its mean size.", "by_other_methods": {"about": "Enthalpy at 298 K, partly from measurement. The gases and the solid's free atoms are in each method, in Gaussians, with rev-vdW-DF2's vibrations. The atoms condense by their elements' measured enthalpies of sublimation (CRC Handbook, 2000), and a compound forms from its elements in rev-vdW-DF2. It has no spin–orbit coupling, whose lowering of a heavy atom would put deposition further downhill. No rate or simulation uses it. Against the tabulated enthalpies of 12 reductions of gaseous halides and oxides by H₂, the mean absolute error was 0.46 eV (20% of the mean size) in ωB97M-V, 0.55 (23%) in ωB97M(2) and 0.35 (15%) in CCSD(T). So ωB97M-V missed our pass mark (0.5 eV and 15%). On the 26 reactions by which the slabs' methods were checked, the mean absolute error was 0.72 eV (21% of the mean size) in ωB97M-V, 0.85 (25%) in ωB97M(2) and 0.32 (9.4%) in CCSD(T). On the 3 that burn ligands, the mean absolute error was 1.68 eV (2.7% of the mean size) in ωB97M-V, 1.68 (2.7%) in ωB97M(2) and 0.32 (2.1%) in CCSD(T) (on the 1 that gave a value). No scored case had Rh or Ir.", "enthalpy_at_25_°C_eV": {"CCSD(T)": -55.03, "ωB97M-V": -54.5, "ωB97M(2)": -54.1}}}, "doses": [{"dose": "Rh(C2H4)2Cp", "sum": "Rh(C2H4)2Cp(g) + 9/2 O* → Rh(s) + CHCCCH* + CHCCHC* + 9/2 H2O(g) + C*", "steps": [{"step": "Rh(C2H4)2Cp(g) → Rh(C2H4)2(Cp)*", "rev-vdW-DF2": [-3.41, 0.0, 3.7, 3.7, 3.7], "r²SCAN+rVV10": [-4.07, 0.0, 3.7, 3.7, 3.7], "optB88-vdW": [-3.25, 0.0, 3.7, 3.7, 3.7], "RPBE": [-0.74, 0.0, 3.7, 3.7, 3.7]}, {"step": "Rh(C2H4)2(Cp)* → Rh(C2H4)(Cp)* + C2H4*", "rev-vdW-DF2": [-0.97, 0.03, 12.9, 12.9, 12.8], "r²SCAN+rVV10": [-1.02, 0.01, 13.0, 13.0, 12.9], "optB88-vdW": [-0.99, 0.03, 12.9, 12.8, 12.8], "RPBE": [-0.92, 0.23, 10.8, 11.1, 11.3], "bonds_at_the_saddle": "Rh–C 2.72 Å", "log10_prefactor": 13.1}, {"step": "Rh(C2H4)(Cp)* → Rh(Cp)* + C2H4*", "rev-vdW-DF2": [0.23, 6.0, 7.2, 8.0], "r²SCAN+rVV10": [0.38, 0.7, 5.3, 6.6, 7.5], "optB88-vdW": [0.1, 0.6, 6.4, 7.5, 8.3], "RPBE": [-0.54, 0.61, 6.3, 7.5, 8.3], "bonds_at_the_saddle": "Rh–C 3.10 Å", "log10_prefactor": 12.8}, {"step": "C2H4* → CH2CH* + H*", "times": "2", "rev-vdW-DF2": [-0.2, 0.38, 10.0, 10.4, 10.7], "r²SCAN+rVV10": [-0.32, 0.3, 10.9, 11.2, 11.4], "optB88-vdW": [-0.06, 0.52, 8.5, 9.2, 9.7], "RPBE": [0.02, 0.57, 8.0, 8.8, 9.3], "bonds_at_the_saddle": "C–H 1.56 Å", "log10_prefactor": 13.8}, {"step": "CH2CH* → C2H2* + H*", "times": "2", "rev-vdW-DF2": [-0.6, 0.1, 12.7, 12.8, 12.9], "r²SCAN+rVV10": [-0.66, 0.09, 12.8, 12.9, 12.9], "optB88-vdW": [-0.59, 0.12, 12.4, 12.6, 12.7], "RPBE": [-0.56, 0.12, 12.5, 12.6, 12.7], "bonds_at_the_saddle": "C–H 1.51 Å", "log10_prefactor": 13.6}, {"step": "C2H2* → CHC* + H*", "times": "2", "rev-vdW-DF2": [0.09, 0.79, 6.3, 7.5, 8.4], "r²SCAN+rVV10": [-0.01, 0.75, 6.7, 7.9, 8.7], "optB88-vdW": [0.17, 0.86, 5.4, 6.9, 7.9], "RPBE": [0.16, 0.84, 5.7, 7.1, 8.1], "bonds_at_the_saddle": "C–H 1.54 Å", "log10_prefactor": 14.5}, {"step": "2 CHC* → CHCCCH*", "rev-vdW-DF2": [0.26, 1.51, -3.4, -0.6, 1.4], "r²SCAN+rVV10": [0.38, 1.67, -5.1, -2.0, 0.2], "optB88-vdW": [0.21, 1.52, -3.4, -0.7, 1.3], "RPBE": [0.28, 1.53, -3.6, -0.8, 1.2], "bonds_at_the_saddle": "C–C 1.86 Å", "log10_prefactor": 12.7}, {"step": "Rh(Cp)* + O* → RhO(Cp)*", "rev-vdW-DF2": [-0.05, 5.8, 6.8, 7.5], "r²SCAN+rVV10": [-0.06, 0.61, 6.2, 7.1, 7.8], "optB88-vdW": [0.03, 0.73, 4.9, 6.0, 6.9], "RPBE": [0.52, 1.34, -1.7, 0.6, 2.2], "bonds_at_the_saddle": "Rh–O 2.33 Å", "log10_prefactor": 12.4}, {"step": "RhO(Cp)* → RhO* + (Cp)*", "rev-vdW-DF2": [-0.25, 0.65, 5.4, 6.6, 7.5], "r²SCAN+rVV10": [-0.33, 0.59, 6.1, 7.2, 8.0], "optB88-vdW": [-0.28, 0.61, 5.8, 7.0, 7.8], "RPBE": [-0.24, 0.71, 4.8, 6.1, 7.1], "bonds_at_the_saddle": "Rh–C 2.86 Å", "log10_prefactor": 12.4}, {"step": "(Cp)* → CHCHCHCHCH*", "rev-vdW-DF2": [0.54, 1.02, 2.1, 3.9, 5.2], "r²SCAN+rVV10": [0.43, 1.01, 2.1, 3.9, 5.2], "optB88-vdW": [0.61, 1.06, 1.7, 3.6, 4.9], "RPBE": [0.67, 1.07, 1.6, 3.5, 4.8], "bonds_at_the_saddle": "C–C 2.03 Å", "log10_prefactor": 12.8}, {"step": "CHCHCHCHCH* → CHCHCCHCH* + H*", "rev-vdW-DF2": [-0.42, 0.14, 12.4, 12.6, 12.7], "r²SCAN+rVV10": [-0.47, 0.14, 12.5, 12.6, 12.7], "optB88-vdW": [-0.42, 0.17, 12.1, 12.3, 12.5], "RPBE": [-0.39, 0.18, 12.0, 12.2, 12.4], "bonds_at_the_saddle": "C–H 1.53 Å", "log10_prefactor": 13.8}, {"step": "RhO* → Rh(s) + O*, as at a kink, with no saddle by assumption", "reaction_energy_eV": {"rev-vdW-DF2": -0.96, "r²SCAN+rVV10": -0.97, "optB88-vdW": -0.9, "RPBE": -0.81}}, {"step": "CHCHCCHCH* + O* → CHCHCCHC* + OH*", "rev-vdW-DF2": [0.35, 0.76, 5.5, 6.7, 7.6], "r²SCAN+rVV10": [0.33, 0.85, 4.6, 6.0, 6.9], "optB88-vdW": [0.4, 0.81, 5.0, 6.3, 7.2], "RPBE": [0.26, 0.8, 5.0, 6.3, 7.2], "bonds_at_the_saddle": "C–H 1.38 Å, H–O 1.25 Å", "log10_prefactor": 13.4}, {"step": "CHCHCCHC* → CHCCHC* + CH*", "rev-vdW-DF2": [-0.61, 0.96, 4.0, 5.7, 6.8], "r²SCAN+rVV10": [-0.67, 1.0, 3.6, 5.3, 6.5], "optB88-vdW": [-0.46, 1.14, 2.1, 4.1, 5.5], "RPBE": [-0.57, 1.03, 3.3, 5.1, 6.3], "bonds_at_the_saddle": "C–C 1.71 Å", "log10_prefactor": 14.1}, {"step": "CH* → C* + H*", "rev-vdW-DF2": [-0.2, 7.6, 8.6, 9.3], "r²SCAN+rVV10": [-0.31, 0.61, 8.0, 9.0, 9.6], "optB88-vdW": [-0.14, 0.74, 6.7, 7.8, 8.7], "RPBE": [-0.11, 0.73, 6.7, 7.9, 8.7], "bonds_at_the_saddle": "C–H 1.39 Å", "log10_prefactor": 14.3}, {"step": "2 OH* → H2O* + O*", "times": "9/2", "rev-vdW-DF2": [0.34, 0.34, 9.6, 10.1, 10.4], "r²SCAN+rVV10": [0.41, 0.41, 8.8, 9.4, 9.9], "optB88-vdW": [0.37, 0.37, 9.5, 10.0, 10.3], "RPBE": [0.29, 0.29, 9.6, 10.1, 10.4], "bonds_at_the_saddle": "O–H 1.03 Å, H–O 1.56 Å", "log10_prefactor": 13.1}, {"step": "H2O* → H2O(g)", "times": "9/2", "rev-vdW-DF2": [0.52, 0.52, 9.7, 10.5, 11.0], "r²SCAN+rVV10": [0.65, 0.65, 8.3, 9.3, 10.0], "optB88-vdW": [0.53, 0.53, 9.6, 10.4, 10.9], "RPBE": [0.12, 0.12, 13.0, 13.1, 13.1], "log10_prefactor": 15.0}, {"step": "H* + O* → OH*", "times": "8", "rev-vdW-DF2": [-0.03, 0.83, 4.2, 5.7, 6.7], "r²SCAN+rVV10": [0.03, 0.97, 2.7, 4.4, 5.6], "optB88-vdW": [-0.06, 0.85, 3.9, 5.5, 6.5], "RPBE": [-0.17, 0.78, 4.7, 6.1, 7.1], "bonds_at_the_saddle": "O–H 1.44 Å", "log10_prefactor": 13.0}]}, {"dose": "O2", "sum": "CHCCCH* + CHCCHC* + 49/4 O2(g) + C* → 9 CO2(g) + 2 H2O(g) + 9/2 O*", "steps": [{"step": "CHCCCH* → 2 CHC*", "rev-vdW-DF2": [-0.26, 1.25, 0.4, 2.7, 4.3], "r²SCAN+rVV10": [-0.38, 1.29, 0.0, 2.4, 4.0], "optB88-vdW": [-0.21, 1.31, -0.2, 2.2, 3.8], "RPBE": [-0.28, 1.25, 0.4, 2.7, 4.3], "bonds_at_the_saddle": "C–C 1.86 Å", "log10_prefactor": 13.7}, {"step": "CHCCHC* → CHCCH* + C*", "rev-vdW-DF2": [-0.34, 0.83, 4.8, 6.3, 7.3], "r²SCAN+rVV10": [-0.46, 0.79, 5.1, 6.6, 7.6], "optB88-vdW": [-0.3, 0.9, 4.0, 5.6, 6.8], "RPBE": [-0.29, 0.9, 4.0, 5.6, 6.8], "bonds_at_the_saddle": "C–C 1.89 Å", "log10_prefactor": 13.5}, {"step": "O2(g) → O2*", "times": "49/4", "rev-vdW-DF2": [-1.94, 0.0, 5.2, 5.1, 5.1], "r²SCAN+rVV10": [-1.91, 0.0, 5.2, 5.1, 5.1], "optB88-vdW": [-1.97, 0.0, 5.2, 5.1, 5.1], "RPBE": [-1.27, 0.0, 5.2, 5.1, 5.1]}, {"step": "O2* → 2 O*, with no saddle by assumption", "times": "49/4", "note": "Many starts of O2* fell apart as they relaxed on the learned potential PET-MAD, so the simulation lets it split and rejoin with no saddle, beside any path that has one. DFT didn't test that.", "reaction_energy_eV": {"rev-vdW-DF2": -2.43, "r²SCAN+rVV10": -2.73, "optB88-vdW": -2.43, "RPBE": -2.09}}, {"step": "CHCCH* + O* → CHCCHO*", "rev-vdW-DF2": [-0.19, 0.95, 2.0, 3.8, 5.0], "r²SCAN+rVV10": [-0.14, 1.1, 0.4, 2.4, 3.9], "optB88-vdW": [-0.2, 0.91, 2.4, 4.1, 5.3], "RPBE": [-0.22, 0.93, 2.2, 4.0, 5.2], "bonds_at_the_saddle": "C–O 2.08 Å", "log10_prefactor": 12.1}, {"step": "CHCCHO* → CHCCO* + H*", "rev-vdW-DF2": [-0.02, 0.86, 5.9, 7.3, 8.4], "r²SCAN+rVV10": [0.03, 1.01, 4.3, 6.1, 7.3], "optB88-vdW": [0.0, 0.86, 5.9, 7.3, 8.3], "RPBE": [-0.28, 0.56, 9.1, 9.9, 10.6], "bonds_at_the_saddle": "C–H 1.27 Å", "log10_prefactor": 14.9}, {"step": "CHCCO* → CHC* + CO*", "rev-vdW-DF2": [-0.96, 0.43, 9.2, 10.0, 10.5], "r²SCAN+rVV10": [-1.1, 0.4, 9.5, 10.2, 10.7], "optB88-vdW": [-0.93, 0.44, 9.0, 9.8, 10.4], "RPBE": [-0.92, 0.41, 9.4, 10.1, 10.6], "bonds_at_the_saddle": "C–C 1.77 Å", "log10_prefactor": 13.7}, {"step": "CHC* + O* → C2* + OH*", "times": "3", "rev-vdW-DF2": [0.81, 1.2, 0.8, 2.8, 4.2], "r²SCAN+rVV10": [0.76, 1.28, -0.1, 2.1, 3.6], "optB88-vdW": [0.76, 1.23, 0.5, 2.5, 4.0], "RPBE": [0.73, 1.21, 0.7, 2.7, 4.2], "bonds_at_the_saddle": "C–H 1.35 Å, H–O 1.28 Å", "log10_prefactor": 13.4}, {"step": "C2* + O* → CCO*", "times": "3", "rev-vdW-DF2": [-1.03, 1.5, -3.6, -0.9, 1.0], "r²SCAN+rVV10": [-0.8, 1.73, -6.1, -2.9, -0.7], "optB88-vdW": [-1.02, 1.52, -3.9, -1.1, 0.8], "RPBE": [-1.4, 1.43, -2.9, -0.3, 1.6], "bonds_at_the_saddle": "C–O 1.90 Å", "log10_prefactor": 12.3}, {"step": "CCO* → CO* + C*", "times": "3", "rev-vdW-DF2": [-1.09, 0.42, 8.6, 9.3, 9.8], "r²SCAN+rVV10": [-1.26, 0.38, 9.1, 9.7, 10.1], "optB88-vdW": [-1.02, 0.51, 7.6, 8.5, 9.1], "RPBE": [-0.99, 0.48, 8.0, 8.8, 9.4], "bonds_at_the_saddle": "C–C 1.69 Å", "log10_prefactor": 13.0}, {"step": "2 OH* → H2O* + O*", "times": "2", "values": "as above"}, {"step": "H2O* → H2O(g)", "times": "2", "values": "as above"}, {"step": "C* + O* → CO*", "times": "5", "rev-vdW-DF2": [-0.24, 1.76, -6.1, -2.8, -0.5], "r²SCAN+rVV10": [-0.05, 1.95, -8.1, -4.5, -2.0], "optB88-vdW": [-0.37, 1.76, -6.1, -2.8, -0.5], "RPBE": [1.67, -5.1, -2.0, 0.2], "bonds_at_the_saddle": "C–O 1.87 Å", "log10_prefactor": 12.6}, {"step": "CO* + O* → CO2*", "times": "9", "rev-vdW-DF2": [0.68, 0.94, 2.1, 3.9, 5.1], "r²SCAN+rVV10": [0.67, 1.07, 0.8, 2.8, 4.1], "optB88-vdW": [0.71, 0.95, 2.0, 3.8, 5.0], "RPBE": [0.76, 0.96, 2.0, 3.7, 5.0], "bonds_at_the_saddle": "O–C 1.75 Å", "log10_prefactor": 12.1}, {"step": "CO2* → CO2(g)", "times": "9", "rev-vdW-DF2": [0.43, 0.43, 11.8, 12.6, 13.1], "r²SCAN+rVV10": [0.75, 0.75, 8.4, 9.8, 10.7], "optB88-vdW": [0.4, 0.4, 12.2, 12.9, 13.1], "RPBE": [-0.47, 0.0, 13.0, 13.1, 13.1], "log10_prefactor": 16.4}, {"step": "H* + O* → OH*", "values": "as above"}]}]}, "competing_reactions": {"fastest_steps_of_each_reactant_and_ligand": {"Rh(C2H4)2(Cp)*": [{"step": "Rh(C2H4)2(Cp)* → Rh(C2H4)(Cp)* + C2H4*", "values": "as above"}, {"step": "Rh(C2H4)2(Cp)* → Rh(C2H4)2* + (Cp)*", "rev-vdW-DF2": [-1.25, 0.21, 10.4, 10.8, 11.1], "r²SCAN+rVV10": [-1.26, 0.25, 10.0, 10.5, 10.9], "optB88-vdW": [-1.31, 0.12, 11.4, 11.6, 11.8], "RPBE": [-1.47, 0.06, 12.0, 12.1, 12.2], "bonds_at_the_saddle": "Rh–C 2.81 Å", "log10_prefactor": 12.7}, {"step": "Rh(C2H4)2(Cp)* → Rh(cyclo[CCHCHCHCH])(C2H4)2* + H*", "rev-vdW-DF2": [-0.63, 0.44, 9.4, 9.9, 10.3], "r²SCAN+rVV10": [-0.61, 0.38, 10.0, 10.4, 10.7], "optB88-vdW": [0.54, 8.4, 9.1, 9.6], "RPBE": [7.3, 8.1, 8.8], "bonds_at_the_saddle": "C–H 1.54 Å", "log10_prefactor": 13.8}, {"step": "Rh(C2H4)2(Cp)* → Rh(C2H4)2Cp(g)", "rev-vdW-DF2": [3.41, 3.41, -19.1, -12.6, -8.1], "r²SCAN+rVV10": [4.07, 4.07, -26.1, -18.4, -13.0], "optB88-vdW": [3.25, 3.25, -17.3, -11.2, -6.9], "RPBE": [0.74, 0.74, 9.3, 10.8, 11.9], "log10_prefactor": 17.4}], "O2*": [{"step": "O2* → 2 O*", "rev-vdW-DF2": [-2.43, 0.05, 12.0, 12.1, 12.1], "r²SCAN+rVV10": [-2.73, 0.03, 12.1, 12.2, 12.2], "optB88-vdW": [-2.43, 0.04, 12.0, 12.1, 12.1], "RPBE": [-2.09, 0.08, 11.7, 11.8, 11.9], "bonds_at_the_saddle": "O–O 1.38 Å", "log10_prefactor": 12.5}, {"step": "O2* → O2(g)", "rev-vdW-DF2": [1.94, 1.94, -3.6, -0.2, 2.2], "r²SCAN+rVV10": [1.91, 1.91, -3.3, 0.1, 2.5], "optB88-vdW": [1.97, 1.97, -4.0, -0.4, 2.0], "RPBE": [1.27, 1.27, 3.4, 5.7, 7.2], "log10_prefactor": 16.9}], "C2H4*": [{"step": "C2H4* → CH2CH* + H*", "values": "as above"}, {"step": "C2H4* → C2H4(g)", "rev-vdW-DF2": [1.43, 1.43, 1.3, 3.9, 5.6], "r²SCAN+rVV10": [1.67, 1.67, -1.2, 1.8, 3.9], "optB88-vdW": [1.4, 1.4, 1.7, 4.2, 5.9], "RPBE": [0.66, 0.66, 9.5, 10.6, 11.4], "log10_prefactor": 16.5}, {"step": "C2H4* + O* → CH2CH* + OH*", "rev-vdW-DF2": [-0.23, 1.07, 1.7, 3.5, 4.7], "r²SCAN+rVV10": [-0.29, 1.13, 1.1, 3.0, 4.3], "optB88-vdW": [-0.13, 1.14, 1.0, 2.9, 4.2], "RPBE": [-0.15, 1.14, 1.0, 2.9, 4.2], "bonds_at_the_saddle": "C–H 1.39 Å, H–O 1.23 Å", "log10_prefactor": 12.9}], "(Cp)*": [{"step": "(Cp)* → CHCHCHCHCH*", "values": "as above"}, {"step": "(Cp)* → cyclo[CCHCHCHCH]* + H*", "rev-vdW-DF2": [0.83, 1.32, 0.3, 2.5, 4.1], "r²SCAN+rVV10": [0.79, 1.3, 0.5, 2.7, 4.2], "optB88-vdW": [0.85, 1.41, -0.7, 1.7, 3.4], "RPBE": [0.87, 1.39, -0.4, 1.9, 3.6], "bonds_at_the_saddle": "C–H 1.68 Å", "log10_prefactor": 14.1}, {"step": "(Cp)* + O* → cyclo[CCHCHCHCH]* + OH*", "rev-vdW-DF2": [0.8, 1.25, -0.3, 1.9, 3.4], "r²SCAN+rVV10": [0.82, 1.32, -1.0, 1.3, 2.9], "optB88-vdW": [0.79, 1.29, -0.7, 1.5, 3.1], "RPBE": [0.7, 1.26, -0.3, 1.8, 3.4], "bonds_at_the_saddle": "C–H 1.62 Å, H–O 1.08 Å", "log10_prefactor": 12.9}]}, "the_precursor_alone": {"about": "One dose and purge of the precursor on the clean face at 400 °C, in rev-vdW-DF2's simulation.", "gases_given_off_less_taken_up_per_nm2": {"H2(g)": 8.3, "Rh(C2H4)2Cp(g)": -1.8, "C2H4(g)": 0.83, "CpH(g)": 0.015}, "left_on_each_nm2": {"C*": 7.5, "CCHCHC*": 1.4, "CHCCHC*": 0.41}, "one_of_its_routes": "Rh(C2H4)2Cp(g) → Rh(s) + CHCCHC* + 2 C2H4(g) + 3/2 H2(g) + C*", "steps": [{"step": "Rh(C2H4)2Cp(g) → Rh(C2H4)2(Cp)*", "values": "as above"}, {"step": "Rh(C2H4)2(Cp)* → Rh(C2H4)(Cp)* + C2H4*", "values": "as above"}, {"step": "Rh(C2H4)(Cp)* → Rh(Cp)* + C2H4*", "values": "as above"}, {"step": "Rh(Cp)* → Rh* + (Cp)*", "rev-vdW-DF2": [-0.43, 0.63, 5.9, 6.9, 7.6], "r²SCAN+rVV10": [-0.52, 0.53, 6.9, 7.7, 8.3], "optB88-vdW": [-0.39, 0.69, 5.3, 6.4, 7.2], "RPBE": [0.15, 1.29, -1.1, 1.1, 2.7], "bonds_at_the_saddle": "Rh–C 3.10 Å", "log10_prefactor": 12.4}, {"step": "(Cp)* → CHCHCHCHCH*", "values": "as above"}, {"step": "CHCHCHCHCH* → CHCHCCHCH* + H*", "values": "as above"}, {"step": "CHCHCCHCH* → CHCHCCHC* + H*", "rev-vdW-DF2": [0.38, 0.99, 3.9, 5.5, 6.7], "r²SCAN+rVV10": [0.3, 0.96, 4.2, 5.8, 6.9], "optB88-vdW": [0.46, 1.07, 3.0, 4.8, 6.1], "RPBE": [0.43, 1.03, 3.4, 5.2, 6.4], "bonds_at_the_saddle": "C–H 1.59 Å", "log10_prefactor": 14.2}, {"step": "CHCHCCHC* → CHCCHC* + CH*", "values": "as above"}, {"step": "C2H4* → C2H4(g)", "times": "2", "values": "as above"}, {"step": "CH* → C* + H*", "values": "as above"}, {"step": "2 H* → H2*, with no saddle by assumption", "times": "3/2", "note": "Many starts of H2* fell apart as they relaxed on the learned potential PET-MAD, so the simulation lets it split and rejoin with no saddle, beside any path that has one. DFT didn't test that.", "reaction_energy_eV": {"rev-vdW-DF2": 0.99, "r²SCAN+rVV10": 1.2, "optB88-vdW": 0.89, "RPBE": 0.8}}, {"step": "H2* → H2(g)", "times": "3/2", "rev-vdW-DF2": [0.05, 0.05, 11.3, 11.2, 11.2], "r²SCAN+rVV10": [0.08, 0.08, 11.0, 11.0, 11.0], "optB88-vdW": [0.07, 0.07, 11.1, 11.1, 11.1], "RPBE": [-0.05, 0.0, 12.4, 12.1, 11.9], "log10_prefactor": 11.7}, {"step": "Rh* → Rh(s)", "reaction_energy_eV": {"rev-vdW-DF2": -0.83, "r²SCAN+rVV10": -0.84, "optB88-vdW": -0.76, "RPBE": -0.67}}]}, "by_thermodynamics": {"about": "Each reactant's most favourable overall reaction by itself or with the film, whatever its rate, among the calculated solids and this network's gases, by rev-vdW-DF2's free energy at 300 °C.", "Rh(C2H4)2Cp": {"reaction": "Rh(C2H4)2Cp(g) → Rh(s) + 23/4 C(s) + 13/4 CH4(g)", "electronic energy, and free energy at 200, 300 and 400 °C with each gas at 1 bar, in eV": {"rev-vdW-DF2": [-4.73, -6.01, -6.25, -6.48], "r²SCAN+rVV10": [-4.85, -6.12, -6.36, -6.59], "optB88-vdW": [-4.82, -6.1, -6.34, -6.57], "RPBE": [-3.99, -5.27, -5.51, -5.74]}, "agreement": "The functionals agree on the sign at 300 °C, where they differ by up to 0.85 eV, or 14% of its mean size."}, "O2": {"reaction": "Rh(s) + O2(g) → RhO2(s)", "electronic energy, and free energy at 200, 300 and 400 °C with each gas at 1 bar, in eV": {"rev-vdW-DF2": [-2.83, -1.84, -1.65, -1.45], "r²SCAN+rVV10": [-3.03, -2.04, -1.85, -1.66], "optB88-vdW": [-3.05, -2.07, -1.87, -1.68], "RPBE": [-1.83, -0.85, -0.65, -0.46]}, "agreement": "The functionals agree on the sign at 300 °C, where they differ by up to 1.22 eV, or 81% of its mean size."}}, "decomposition_in_the_gas": {"method": "Single points in Gaussian bases in our DFT code, on PBE0-D3(BJ) structures, for the single steps that a search with the learned potential OrbMol-v2 found likeliest. Saddles have transition-state theory's rates, and bonds that break without one a ceiling, from rejoining at every collision. The rates are for 10 Pa of the vapour in 100 Pa of N2, and are forward ones alone, so less is lost where the products rejoin. Surfaces, chains and routes of several steps aren't counted, and can be far faster. Against 5 measured rates of silanes' and aluminium alkyls' eliminations at high pressure, the rates were off by a mean factor of 18.1 in ωB97M-V, 19.8 in PBE0-D3(BJ) and 86.0 in r²SCAN-D4. As free-energy barriers, in ωB97M-V, 8 differences between them of over 0.2 eV (0.68 on average) were 29% off, and 100% had the right sign. So ωB97M-V missed our pass mark (tenfold, with differences under 50% off and 85% right in sign). No transition metal's rate was checked, nor the slowing at low pressure. These rates aren't in the simulation.", "Rh(C2H4)2Cp": {"fastest_at_400_°C": "Rh(C2H4)2Cp → Rh(C2H4)Cp + C2H4", "log10 of a ceiling on the calculated channels' forward rate per second at 200, 300 and 400 °C": {"ωB97M-V": [0.8, 3.8, 5.6], "PBE0-D3(BJ)": [-0.7, 2.6, 4.8], "r²SCAN-D4": [-1.7, 1.7, 4.1], "ωB97M(2)": [-1.8, 1.7, 4.1], "CCSD(T)": [-0.9, 2.4, 4.7]}}, "O2": {"fastest_at_400_°C": "O2 → 2 O", "log10 of a ceiling on the calculated channels' forward rate per second at 200, 300 and 400 °C": {"ωB97M-V": [-48.3, -38.7, -32.0], "PBE0-D3(BJ)": [-49.1, -39.4, -32.5], "r²SCAN-D4": [-51.4, -41.2, -34.1], "ωB97M(2)": [-47.9, -38.4, -31.7], "CCSD(T)": [-45.8, -36.6, -30.2]}}}}, "simulated_growth": {"about": "Simulated every 25 °C. Growth is the metal's atoms a nm² in the last cycle, and counts from 0.15. It's unlimited, as in chemical vapour deposition, if it's over 30 or if a dose of the precursor by itself still deposits over a quarter as much after 200 to 1,900 s of it, on the shared steps, which lack any traps or routes that this cycle's add. That deposit may then still be changing, by tenfold or more. What one reactant deposits otherwise is named at about that share, and etching is a net loss of the metal. Such rates assume an endless supply of gas. Self-limited growth needn't be saturated, since the cycle may clear the residues that stop a reactant by itself. A window is where growth is self-limited, the metal's share of the deposit is within 9 at.% of the film's, the precursor doesn't go on depositing with its residues, and no foreign solid is named. One is named only if it's favoured at the end of every dose (in unlimited growth, of the precursor's), among the elements and the incomplete set of compounds, nearly all binary, that were calculated. The face also has to hold over one atom a nm² of each of its foreign elements, even if only in whole ligands, so a solid may be favoured within a window too. Of several, the one that gains most for each of its atoms is named, though another may be more stable. Where the cycles swing, and no solid passes that test in all of them, one that passes it in over half of them is named. All four functionals put every checked deposition from a halide, a carbonyl or RuO4 too far uphill, by about half of its enthalpy's mean size, so a lack of growth, or etching, may be false even where they agree.", "doubt": "As the precursor lands, a ligand already lets go of much of its hold on the metal, so its binding includes that, and its first barriers aren't those of the whole molecule. Whether a search finds such a form is partly chance, and can make similar precursors' binding differ by over 2 eV. The precursor's carbon has no sink in the model's main runs, so any that stays shuts the face, and limits the growth by assumption. A lack of deposition by the precursor alone, or a window's upper end, is therefore no sign that it's stable. In the other limit, if its carbon can also become graphite with no barrier, which may be too easy, the precursor alone first goes on depositing at 225 °C in rev-vdW-DF2. Only bare C atoms and chains become graphite, so any other fragments can jam the face, and delay that by over 100 K. RhO2 leaves as fast as its vapour pressure in the model allows at 350 to 425 °C in RPBE. That rate is an upper bound, and the pressure can be several powers of ten off, so any etching, onset or end of growth there is unsure. Near or below the simulated amounts of O*, DFT's layers rebuild the face or react, so their saturation is unsure, and a real face may go on reacting.", "rev-vdW-DF2": {"outcomes": {"50 to 100 °C": "no growth of Rh, with solid RhO2 favoured", "125 to 650 °C": "self-limited growth"}, "°C": [100, 150, 200, 250, 300, 350, 400], "Rh in a cycle": [0, 2.1, 2.0, 2.0, 2.0, 2.2, 2.2], "Rh from the precursor alone, with no sink for its carbon": [0, 0, 0, 0, 0, 0, 0], "Rh from the precursor alone, if its residues can form solids, and its carbon graphite, with no barrier": [0, 0.025, 0.077, 7.5, 64, 42, 62], "still_changing_in_the_last_cycle": "125 °C", "earlier_cycles_that_did_grow_where_the_last_doesn't,_if_ten_or_more": {"100 °C": 13}, "C left in broken ligands by its first dose": [13, 15, 15, 15, 15, 15, 15], "at_100_°C_where_the_cycles_give_no_growth": {"left_on_each_nm2": {"O*": 10, "CHCCCH*": 4.0, "CCHCHC*": 0.32}, "most_limiting_step": "The face is still slowly filling with C, of which the doses remove less than they bring."}}, "r²SCAN+rVV10": {"outcomes": {"50 to 125 °C": "no growth of Rh, with solid RhO2 favoured", "150 to 650 °C": "self-limited growth"}, "°C": [100, 150, 200, 250, 300, 350, 400], "Rh in a cycle": [0, 2.3, 2.0, 1.9, 1.9, 2.0, 2.1], "Rh from the precursor alone, with no sink for its carbon": [0, 0, 0, 0, 0, 0, 0], "Rh from the precursor alone, if its residues can form solids, and its carbon graphite, with no barrier": [0, 0.026, 0.044, 0.22, 26, 51, 37], "earlier_cycles_that_did_grow_where_the_last_doesn't,_if_ten_or_more": {"125 °C": 47}, "C left in broken ligands by its first dose": [14, 16, 15, 15, 15, 15, 15], "at_125_°C_where_the_cycles_give_no_growth": {"left_on_each_nm2": {"O*": 12, "CCHCHC*": 3.7, "CHCCCH*": 0.81}, "most_limiting_step": "None was confirmed. Making CHCCHC* → CHCCH* + C* ten times faster both ways raises the growth a few cycles later from 0.00028 to 0.00064, the most of 31 tried that pile up no residue, but that gain fades. Over the last 20 of 200 more cycles the mean growth is 1.1e-05 with that haste, and 2.5e-05 without. No other step was followed so long."}}, "optB88-vdW": {"outcomes": {"50 to 125 °C": "no growth of Rh, with solid RhO2 favoured", "150 to 650 °C": "self-limited growth"}, "°C": [100, 150, 200, 250, 300, 350, 400], "Rh in a cycle": [0, 1.9, 2.0, 2.0, 2.0, 2.2, 2.4], "Rh from the precursor alone, with no sink for its carbon": [0, 0, 0, 0, 0, 0, 0], "Rh from the precursor alone, if its residues can form solids, and its carbon graphite, with no barrier": [0, 0.033, 0.74, 7.7, 78, 190, 260], "earlier_cycles_that_did_grow_where_the_last_doesn't,_if_ten_or_more": {"125 °C": 33}, "C left in broken ligands by its first dose": [8.1, 16, 15, 15, 15, 16, 15], "at_125_°C_where_the_cycles_give_no_growth": {"left_on_each_nm2": {"O*": 10, "CHCCCH*": 3.9, "CCHCHC*": 0.41}, "most_limiting_step": "The face is still slowly filling with C, of which the doses remove less than they bring."}}, "RPBE": {"outcomes": {"50 to 100 °C": "no growth of Rh, with solid RhO2 favoured", "125 °C": "no growth of Rh", "150 to 375 °C": "self-limited growth", "400 °C": "no growth of Rh", "425 to 650 °C": "etching"}, "°C": [100, 150, 200, 250, 300, 350, 400], "Rh in a cycle": [0, 1.3, 2.2, 2.0, 1.6, 1.8, -0.059], "Rh from the precursor alone, with no sink for its carbon": [0, 0, 0, 0, 0, 0, 0], "Rh from the precursor alone, if its residues can form solids, and its carbon graphite, with no barrier": [0.029, 0.0087, 0.52, 2.6, 2.1, 1.8, 1.6], "still_changing_in_the_last_cycle": "150 °C", "earlier_cycles_that_did_grow_where_the_last_doesn't,_if_ten_or_more": {"125 °C": 16}, "C left in broken ligands by its first dose": [3.6, 13, 11, 8.6, 7.3, 6.9, 6.9], "at_125_°C_where_the_cycles_give_no_growth": {"left_on_each_nm2": {"O*": 9.0, "CHCCCH*": 4.0, "CCHCHC*": 0.23}, "most_limiting_step": "CHCCCH* → 2 CHC*, in the dose and purge of O2. Its barrier on the bare face is 1.25 eV. Made ten times faster both ways, it raises the growth a few cycles later from 0.00035 to 0.0033, the most of 25 tried that pile up no residue. Over the last 20 of 200 more cycles the mean growth is 0.0041 with that haste, and 0.00035 without."}}, "rev-vdW-DF2, if every adsorbate crowds every other": {"50 to 150 °C": "no growth of Rh, with solid C favoured", "175 to 225 °C": "self-limited growth, with solid C favoured", "250 to 300 °C": "no growth of Rh, with solid RhO2 favoured", "325 to 350 °C": "self-limited growth, with solid C favoured", "375 to 650 °C": "self-limited growth"}}, "one_simulated_cycle": {"about": "Cycle 3 of rev-vdW-DF2's simulation at 275 °C, on each nm². Only the largest amounts are given.", "doses": [{"dose": "Rh(C2H4)2Cp", "gases_given_off_less_taken_up": {"H2O(g)": 7.7, "Rh(C2H4)2Cp(g)": -2.0, "C2H4(g)": 0.61, "H2(g)": 0.39, "CO2(g)": 0.22, "CO(g)": 0.07, "CpH(g)": 0.05}, "left_after_its_purge": {"C*": 1.9, "O*": 1.8, "CHCCHC*": 1.7, "CHCCCH*": 1.5, "CHC*": 0.35, "CCHCHC*": 0.18}}, {"dose": "O2", "gases_given_off_less_taken_up": {"O2(g)": -22, "CO2(g)": 16, "H2O(g)": 3.6}, "left_after_its_purge": {"O*": 10}}]}, "simulated_window_up_to_400_°C": {"rev-vdW-DF2": "125 to 400 °C", "r²SCAN+rVV10": "150 to 400 °C", "optB88-vdW": "150 to 400 °C", "RPBE": "150 to 375 °C", "agreement": "All have one, and share 150 to 375 °C.", "rev-vdW-DF2, if every adsorbate crowds every other": "375 to 400 °C", "what the precursor's own deposition leaves of each window if its carbon can also become graphite with no barrier": {"rev-vdW-DF2": "125 to 225 °C", "r²SCAN+rVV10": "150 to 250 °C", "optB88-vdW": "150 to 175 °C", "RPBE": "150 to 200 °C"}, "caveat": "Within rev-vdW-DF2's window, a long dose of the precursor by itself favours solid C. It might go on decomposing on that solid, which the model can't show, so a real window may end far lower.", "solids_within_a_cycle": "At 275 °C rev-vdW-DF2 favours solid C after Rh(C2H4)2Cp, by 0.68 eV an atom; and RhO2 after O2, by 0.46 eV an atom. The model keeps such atoms on top, for another dose to remove, so a real film may be less pure, or that solid."}}